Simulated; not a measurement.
{"formula": "Cs2SnF4", "space_group": "Cmcm", "property": "band gap", "method": {"name": "HSE06, without phonons or spin–orbit coupling, but for the values that name the coupling", "program": "dft", "known_error": "In our tests on 31 oxides and halides of Zn, Cd, Ga, In, Ge, Sn or Sb, HSE06's gap was nearly always narrower than the measured one, by 0.55 eV on average."}, "notes": ["The change that spin–orbit coupling makes to the gap is from HSE06 made self-consistent with it.", "Coordinates of k are in the reciprocal axes of the conventional cell."], "structure": {"cell": {"a": 9.539, "b": 12.506, "c": 6.102}, "sites": [["Cs", "8g", 0.2314, 0.1498, 0.25], ["Sn", "4c", 0, 0.4181, 0.25], ["F", "8f", 0, 0.2974, 0.0238], ["F", "8g", 0.2264, 0.3907, 0.25]], "relaxed_in": "r²SCAN", "starting_structure": "a calculated one from the Alexandria database"}, "values": {"band_gap_eV": 2.71, "gap_type": "indirect, but nearly direct", "valence_top_at": "Γ", "conduction_bottom_at": "zone-boundary point k = (0, 1, 0)", "least_direct_gap_eV": 2.74, "least_direct_gap_at": "zone-boundary point k = (0, 1, 0)", "band_gap_with_spin_orbit_eV": 2.7, "gap_type_with_spin_orbit": "indirect", "least_direct_gap_with_spin_orbit_eV": 2.73}, "ground_state": {"method": "r²SCAN", "program": "dft", "energy_above_hull_meV_per_atom": 12, "band_gap_eV": 2.17, "band_gap_with_spin_orbit_eV": 2.16, "magnetic_order": "none"}, "run_times": {"this_property": ["HSE06 single point with band energies, 2 runs (14 atoms): 15 s (36 k-points, bands at 2 k-points) and 25 s (3×3×3 k-mesh, bands at 1 k-point) on 16 vCPUs (Intel Xeon).", "HSE06+SOC single point with band energies (14 atoms, 3×3×3 k-mesh, bands at 1 k-point): 1.7 min on 32 vCPUs (Intel Xeon).", "Together these used 66 vCPU-minutes."]}}